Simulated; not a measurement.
{"formula": "NdNiSn", "space_group": "Pnma", "property": "plasma frequency and Fermi velocity", "method": {"name": "r²SCAN", "program": "Our DFT code and BoltzTraP2 26.3.1", "known_error": "In our tests on 28 metals, its plasma frequencies missed the measured ones by 13% in the median and were mostly too high, most of all in the magnets Fe and FeSn, at 1.7 and 2.6 times the measured."}, "notes": ["BoltzTraP2 interpolated the bands from 899 irreducible k-points. The sums over the Fermi surface are at 300 K, without spin–orbit coupling. The plasma frequency is Drude's, unscreened. All electrons are taken to have one mean free path λ, which isn't calculated. Correlations that make electrons heavier are left out.", "The remaining notes are on the crystal's structure and ground state.", "Nd is calculated as trivalent, with its 4f electrons held in the core, so their moment and levels are left out. Its PAW file is pslibrary's, regenerated with an added f projector that was set by agreement with VASP.", "The ground state's values with spin–orbit coupling are our DFT code's without it, plus the changes that VASP finds in r²SCAN, since our DFT code can't add it with our PAW files that hold 4f electrons in the core."], "caution": "The crystal's structure or ground state is in some doubt; see the notes after the results.", "structure": {"cell": {"a": 7.492, "b": 4.571, "c": 7.597}, "sites": [["Nd", "4c", -0.021, 0.25, 0.1968], ["Ni", "4c", 0.1875, 0.25, 0.5824], ["Sn", "4c", 0.3153, 0.25, 0.9089]], "relaxed_in": "r²SCAN", "starting_structure": "a measured one from the Crystallography Open Database"}, "values": {"plasma_frequency_eV": 2.77, "rms_fermi_velocity_1e5_m_per_s": 2.81, "resistivity_times_mean_free_path_1e-16_ohm_m2": 19.4, "lowest_plasma_frequency_eV": 2.4, "highest_plasma_frequency_eV": 3.38, "resistivity_times_mean_free_path_along_best_axis_1e-16_ohm_m2": 12.5, "resistivity_times_mean_free_path_along_worst_axis_1e-16_ohm_m2": 27.7}, "ground_state": {"method": "r²SCAN", "program": "our DFT code", "energy_above_hull_meV_per_atom": 0, "magnetic_order_without_4f_moments": "none"}, "notes_on_the_results": {"notes": ["The plasma frequency is 3.38 eV along b, 2.44 along c and 2.40 along a, with a root mean square of 2.77. On their own k-mesh, these sums have 0.81 states per eV and atom at the Fermi level.", "The resistivity times λ is 12.5 × 10⁻¹⁶ Ω m² along b, 26.1 along c and 27.7 along a, with a harmonic mean of 19.4.", "The remaining notes are on the crystal's structure and ground state.", "Learned potentials relaxed some other structures of this formula and put them higher, and DFT didn't calculate them, so one may still be lower."]}, "run_times": {"this_property": ["Our DFT code, r²SCAN single point with band energies, 7 runs (12 atoms, 200 k-points): from 11 s (bands at 63 k-points) to 50 s (bands at 899 k-points) on 16 vCPUs (AMD EPYC), summing to 2.5 min.", "BoltzTraP2, band interpolation and Boltzmann transport, 4 runs (12 atoms, 6 bands): from 2 s (63 irreducible k-points) to 5 s (899 irreducible k-points) on 4 vCPUs (AMD EPYC), summing to 13 s.", "Together these used 41 vCPU-minutes."]}}